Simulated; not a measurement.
{"formula": "Y2OBr3", "space_group": "C2/m", "property": "band gap", "method": {"name": "HSE06, without phonons or spin–orbit coupling, but for the values that name the coupling", "program": "dft", "known_error": "In our tests on 150 semiconductors to which it gave 1 to 4 eV, HSE06 missed the measured gap by 0.3 eV on average, and was up to about 1 eV too narrow in ionic ones."}, "notes": ["HSE06's band edges were sought on its k-mesh, at points where the ground state's bands lie at or near their edges, and where its own levels pointed to a narrower gap. So a place that symmetry doesn't fix is usually taken from those bands, and is only rough.", "Coordinates of k are in the reciprocal axes of the conventional cell."], "values": {"band_gap_eV": 1.47, "gap_type": "indirect", "valence_top_at": "near k = (0, 0.49, 0)", "conduction_bottom_at": "Γ", "least_direct_gap_eV": 1.55, "least_direct_gap_at": "zone-boundary point k = (0, 0, 0.5)", "band_gap_with_spin_orbit_eV": 1.47}, "structure": {"cell": {"a": 16.691, "b": 3.913, "c": 10.774, "beta": 121.07}, "sites": [["Y", "4i", 0.0772, 0, 0.455], ["Y", "4i", 0.3694, 0, 0.2197], ["O", "4i", 0.0809, 0, 0.6683], ["Br", "4i", 0.1635, 0, 0.0137], ["Br", "4i", 0.2749, 0, 0.3838], ["Br", "4i", 0.4536, 0, 0.7677]], "relaxed_in": "r²SCAN+rVV10", "starting_structure": "a calculated one from the Alexandria database"}, "ground_state": {"method": "r²SCAN+rVV10", "program": "dft", "energy_above_hull_meV_per_atom": 11, "band_gap_eV": 1.11, "magnetic_order": "none"}, "notes_on_the_results": {"notes": ["Spin–orbit coupling doesn't change the gap in r²SCAN on this structure, and so is taken not to change HSE06's."]}, "run_times": {"this_property": ["HSE06 single point with band energies (12 atoms, 81 k-points, bands at 7 k-points): 31 s on 16 vCPUs (AMD EPYC).", "r²SCAN single point, 2 runs (12 atoms): 8 s (36 k-points) and 17 s (144 k-points) on 4 vCPUs (Intel Xeon).", "r²SCAN single point with band energies (12 atoms, 36 k-points, bands at 60 k-points): 5 s on 16 vCPUs (AMD EPYC).", "r²SCAN single point with band energies (12 atoms, 36 k-points, bands at 19 k-points): 11 s on 4 vCPUs (Intel Xeon).", "r²SCAN+SOC single point with band energies (12 atoms, 36 k-points, with a search for the band edges over many further k-points): 10 s on 16 vCPUs (AMD EPYC).", "Together these used 15 vCPU-minutes.", "Of these, the runs added for a study of the band edges with spin–orbit coupling (methods run: r²SCAN, r²SCAN+SOC) used 6.4 vCPU-minutes.", "A calculation may also rest on runs that weren't added for it."]}}